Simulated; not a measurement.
{"formula": "Ni3Cu", "space_group": "I4/mmm", "property": "relaxed structure and formation energy", "method": {"name": "r²SCAN", "program": "dft", "known_error": "On magnetic metals in our tests, it missed measured formation enthalpies by 0.08 eV per atom and volumes by 2% on average. Its competing phases and elements may have used one too. Put on one zero, their energies agreed within 0.13 meV per atom in nine of ten, but about one magnetic run in fifty ended in another state."}, "notes": ["A learned potential took the relaxation's first steps, and DFT finished it. No distortion of lower symmetry was looked for, except any that an order of spins or orbitals brings, so the crystal may be unstable against one.", "The hull is built from a list of measured and predicted phases of these elements, in the same method. Most of those were relaxed by a learned potential and then loosely by DFT, which in a few left the potential's cell as it was.", "In our tests the cohesive energies of 22 transition metals missed by 0.4 eV per atom on average, and a compound carries its elements' errors in proportion.", "The states at the Fermi level are averaged over about 0.1 eV.", "A label such as Ni1 counts that element's sites, in the structure's order.", "The formation energy is relative to ferromagnetic fcc Ni and fcc Cu.", "The relaxed crystal is itself among the listed phases, one from the Materials Project.", "r²SCAN can give a metal moments that are too large, or that the real one lacks, and can choose the wrong order."], "caution": "Some of these results are doubtful; see the notes after them.", "structure": {"cell": {"a": 3.507, "c": 6.966}, "sites": [["Ni", "2a", 0, 0, 0], ["Ni", "4d", 0, 0.5, 0.25], ["Cu", "2b", 0, 0, 0.5]], "relaxed_in": "r²SCAN", "before_relaxation": {"source": "a calculated one from the Materials Project", "space_group": "I4/mmm", "cell": {"a": 3.512, "c": 6.938}, "sites": [["Ni", "2a", 0, 0, 0], ["Ni", "4d", 0, 0.5, 0.25], ["Cu", "2b", 0, 0, 0.5]]}}, "values": {"formation_energy_eV_per_atom": 0.041, "energy_above_hull_meV_per_atom": 41, "cohesive_energy_eV_per_atom": 4.42, "band_gap_eV": 0.0, "states_at_fermi_level_per_eV_per_atom": 0.84, "unenhanced_sommerfeld_coefficient_mJ_per_K2_per_mol_of_atoms": 1.97, "density_g_per_cm3": 9.29, "volume_Å3_per_atom": 10.71, "magnetic_order": "ferromagnetic", "kind_of_order_is_decided_in_this_method": true, "net_moment_μB_per_formula_unit": 1.91, "dimensions_of_bonding": 3, "is_polar": false, "nearest_neighbours_Å": {"Ni–Cu": 2.47, "Ni–Ni": 2.47}, "neighbours": {"Ni1": "8 Ni at 2.47 Å and 4 Cu at 2.48 Å [cuboctahedron]", "Ni2": "8 Ni (4 at 2.47 and 4 at 2.48 Å) and 4 Cu at 2.47 Å [cuboctahedron]", "Cu": "12 Ni (8 at 2.47 and 4 at 2.48 Å) [cuboctahedron]"}, "shortest_distances_of_other_pairs_Å": {"Cu–Cu": 3.51}, "lowest_mixture_of_other_formulas": [{"formula": "Ni", "share_of_atoms": 0.75}, {"formula": "Cu", "share_of_atoms": 0.25}], "energy_above_that_mixture_meV_per_atom": 41}, "notes_on_the_results": {"notes": ["Another structure of this formula, one from Alexandria in space group R-3m, lies 15 meV per atom below the crystal. That structure has a formation energy of 0.026 eV per atom and 10.7 Å³ per atom, and is listed with 4 atoms in its primitive cell. On its own mesh of k-points, that structure's gap is zero in r²SCAN."]}, "run_times": {"relaxation_and_ground_state": ["The learned potential PET-OMat, first guess at the structure, which DFT may not use (4 atoms): 10 s on 4 vCPUs (AMD EPYC).", "r²SCAN single point, 6 runs: from 5 s (4 atoms, 1,024 k-points, light settings) to 41 s (16 atoms, 256 k-points, spin-polarised, light settings) on 4 vCPUs, summing to 96 s.", "r²SCAN single point (8 atoms, 512 k-points, spin-polarised, light settings): 9 s on 16 vCPUs (AMD EPYC).", "r²SCAN relaxation (4 atoms, 864 k-points, spin-polarised, 5 steps): 9 s on 4 vCPUs (Intel Xeon 6975P-C).", "r²SCAN relaxation (4 atoms, 4,800 k-points, spin-polarised, 6 steps): 32 s on 16 vCPUs (Intel Xeon).", "r²SCAN single point, 5 runs (spin-polarised): from 18 s (4 atoms, 1,024 k-points, light settings) to 6.5 min (8 atoms, 1,080 k-points) on 4 vCPUs, summing to 9.6 min.", "r²SCAN single point (8 atoms, 512 k-points, spin-polarised, light settings): 53 s on 16 vCPUs (AMD EPYC 9R45).", "r²SCAN relaxation (8 atoms, 480 k-points, spin-polarised, 7 steps): 1.9 min on 16 vCPUs (AMD EPYC).", "r²SCAN single point with band energies (4 atoms, 4,800 k-points, bands at 399 k-points, spin-polarised): 27 s on 4 vCPUs (Intel Xeon 6975P-C).", "Together these used 1.7 vCPU-hours."]}}